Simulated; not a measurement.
{"formula": "ScCoRu2C", "space_group": "P4/mmm", "property": "magnetic ground state among collinear orders", "method": {"name": "r²SCAN", "program": "dft", "known_error": "On metals of V to Ni other than oxides and halides in our tests, it told rightly whether a magnet has a net moment or is an antiferromagnet in 82 of 96, made strong magnets' net moments 14% too large on average, and gave moments to 13 of 22 that have no magnetic order. Its competing phases and elements may have used one too. Put on one zero, their energies agreed within 0.13 meV per atom in nine of ten, but about one magnetic run in fifty ended in another state."}, "notes": ["The moments are spins alone, and a site's is that within a sphere whose radius is about 0.4 of its atom's shortest bond.", "r²SCAN puts the magnetic metals Cr, Fe and Co too low in energy beside many of their compounds, so one that has been made can seem unstable, most of all where that element is among its competing phases.", "Plain r²SCAN's moments in the antiferromagnetic metals that we tested were about right where the measured ones are large, but 1 to 2 μB too high where those are about 2 μB or less. Plain r²SCAN also gives moments, small or large, to many metals that have no magnetic order."], "caution": "Some of these results are doubtful; see the notes after them.", "values": {"magnetic_order": "antiferromagnetic", "kind_of_order_is_decided_in_this_method": true, "net_moment_μB_per_formula_unit": 0.0, "site_moments_μB": {"Co": [1.28, -1.28]}, "list_of_orders": [{"order": "the ground state's order (spins opposed in none of the Co–Co pairs at 3.76 Å and all at 4.07 Å)", "energy_meV_per_magnetic_atom": -92}, {"order": "spins opposed in all of the Co–Co pairs at 3.76 Å and none at 4.07 Å", "energy_meV_per_magnetic_atom": -63}, {"order": "spins opposed in none of the Co–Co pairs at 3.76 Å and half at 4.07 Å", "energy_meV_per_magnetic_atom": -45}, {"order": "spins opposed in all of the Co–Co pairs at 3.76 Å and half at 4.07 Å (0.9 μB on Co)", "energy_meV_per_magnetic_atom": -13.9}, {"order": "no moments", "energy_meV_per_magnetic_atom": 0}]}, "structure": {"cell": {"a": 4.082, "c": 3.792}, "sites": [["Sc", "1a", 0, 0, 0], ["Co", "1c", 0.5, 0.5, 0], ["Ru", "2e", 0, 0.5, 0.5], ["C", "1d", 0.5, 0.5, 0.5]], "relaxed_in": "r²SCAN", "starting_structure": "a calculated one from the Open Quantum Materials Database"}, "ground_state": {"method": "r²SCAN", "program": "dft", "energy_above_hull_meV_per_atom": 12}, "notes_on_the_results": {"notes": ["By their coarse meshes of k-points, the list's energies can be several meV off.", "Spins are parallel out to 3.79 Å, and opposed in all of the Co–Co pairs at 4.08 Å and in all at 5.57 Å. The spins form alternating (110) layers, 2.9 Å apart. Only some starts reach its moments, and DFT often gives such a metal moments that the real one lacks, so this one's may not be real.", "This is the lowest state found from nine collinear starts. The list's distances and energies, per Co, are from rougher runs with fewer k-points, on the structure relaxed from parallel spins. With the two compared states relaxed and with the full k-points, this state lies 98 meV per Co below the state without moments."]}}